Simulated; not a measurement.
{"series": "Reduction of V(IV) with 2 × L, at a net charge of 0, to V(III), with no proton", "what_changes": "the ligand L", "about": "These values are gathered from the members' own records, and the series may have further members that aren't given here. A pair of members is compared in the methods that have both. The methods disagree on it if two put it in opposite orders, each by more than any stated margin, and it's otherwise too close to tell if one is within that margin. Signs are counted likewise. A percentage is null where the mean size is within the margin. Agreement between methods doesn't show that they're right.", "quantities": [{"quantity": "standard potential against the hydrogen electrode, in V, with 12 outer waters", "methods_and_checks": ["Single points in def2-TZVPD and SMD water, with any CCSD(T) in a local approximation (DLPNO) and near its basis limit, on B3LYP-D4's structures and vibrations of the lowest forms that a learned potential proposed, at 25 °C. Any CCSD(T) has ωB97M-V's outer waters. All methods share their arrangements, which scatter by about 6 kJ/mol a solute, so small differences between members may be chance. Against 76 potentials that were measured, or follow from measured constants, ωB97M-V's values with 12 outer waters were 0.20 V off on average (34% of their mean size), with a mean error of +0.12. The other methods' average misses were: PBE0-D3(BJ) 0.19, r²SCAN-D4 0.31, CCSD(T) 0.08 (on 12). Between like-charged cases that differ only in the ion or the ligand, the 104 changes were off by 35% of their measured mean size, and 96% of the 83 of 0.2 V or more had the right sign. Within one oxidation state, the 46 changes were off by 14% of their measured mean size, and 100% of the 35 of 0.2 V or more had the right sign. The check of ωB97M-V, whose marks were 0.3 V, 50% and 85%, was passed."], "members": [{"member": "chloride", "note": "[VOCl₂(H₂O)₃] + e⁻ ⇌ [VCl₂(OH)₂(H₂O)₂]⁻.", "ωB97M-V": 0.32, "PBE0-D3(BJ)": 0.29, "r²SCAN-D4": -0.11}, {"member": "fluoride", "note": "[VOF₂(H₂O)₃] + e⁻ ⇌ [VF₂(OH)₂(H₂O)₂]⁻.", "ωB97M-V": 0.16, "PBE0-D3(BJ)": 0.12, "r²SCAN-D4": -0.27}], "agreement": {"margin": 0.05, "all methods": {"on_each_member's_sign": {"agree": 0, "disagree": 2}, "on_each_pair's_order": {"agree": 1, "disagree": 0}}, "PBE0-D3(BJ) against ωB97M-V": {"on_each_member's_sign": {"agree": 2, "disagree": 0}, "on_each_pair's_order": {"agree": 1, "disagree": 0}, "mean_difference": -0.035, "mean_absolute_difference_as_percent_of_the_mean_size": 14.6, "mean_absolute_difference_in_changes_between_members_as_percent_of_their_mean_size": 6.2}, "r²SCAN-D4 against ωB97M-V": {"on_each_member's_sign": {"agree": 0, "disagree": 2}, "on_each_pair's_order": {"agree": 1, "disagree": 0}, "mean_difference": -0.43, "mean_absolute_difference_as_percent_of_the_mean_size": 179.2, "mean_absolute_difference_in_changes_between_members_as_percent_of_their_mean_size": 0.0}}}, {"quantity": "standard potential against the hydrogen electrode, in V, with no outer waters", "methods_and_checks": ["Single points in def2-TZVPD and SMD water, with any CCSD(T) in a local approximation (DLPNO) and near its basis limit, on B3LYP-D4's structures and vibrations of the lowest forms that a learned potential proposed, at 25 °C. Each species' form was chosen by ωB97M-V, allowing for outer waters, and so needn't be its lowest without them, or in another method. Against 76 potentials that were measured, or follow from measured constants, ωB97M-V's values with no outer waters were 0.47 V off on average (83% of their mean size), with a mean error of +0.43. The other methods' average misses were: PBE0-D3(BJ) 0.36, r²SCAN-D4 0.27, LC-ωPBE-D3(BJ) 0.44, CCSD(T) 0.29 (on 12). Between like-charged cases that differ only in the ion or the ligand, the 104 changes were off by 29% of their measured mean size, and 99% of the 83 of 0.2 V or more had the right sign. Within one oxidation state, the 46 changes were off by 18% of their measured mean size, and 100% of the 35 of 0.2 V or more had the right sign. The check of ωB97M-V, whose marks were 0.3 V, 50% and 85%, was missed."], "members": [{"member": "chloride", "note": "[VOCl₂(H₂O)₃] + e⁻ ⇌ [VCl₂(OH)₂(H₂O)₂]⁻.", "ωB97M-V": 0.23, "PBE0-D3(BJ)": -0.04, "r²SCAN-D4": -0.38, "LC-ωPBE-D3(BJ)": 0.02}, {"member": "fluoride", "note": "[VOF₂(H₂O)₃] + e⁻ ⇌ [VF₂(OH)₂(H₂O)₂]⁻.", "ωB97M-V": -0.01, "PBE0-D3(BJ)": -0.28, "r²SCAN-D4": -0.66, "LC-ωPBE-D3(BJ)": -0.21}], "agreement": {"margin": 0.05, "all methods": {"on_each_member's_sign": {"agree": 0, "disagree": 1, "too_close_to_tell": 1}, "on_each_pair's_order": {"agree": 1, "disagree": 0}}, "PBE0-D3(BJ) against ωB97M-V": {"on_each_member's_sign": {"agree": 0, "disagree": 0, "too_close_to_tell": 2}, "on_each_pair's_order": {"agree": 1, "disagree": 0}, "mean_difference": -0.27, "mean_absolute_difference_as_percent_of_the_mean_size": 225.0, "mean_absolute_difference_in_changes_between_members_as_percent_of_their_mean_size": 0.0}, "r²SCAN-D4 against ωB97M-V": {"on_each_member's_sign": {"agree": 0, "disagree": 1, "too_close_to_tell": 1}, "on_each_pair's_order": {"agree": 1, "disagree": 0}, "mean_difference": -0.63, "mean_absolute_difference_as_percent_of_the_mean_size": 525.0, "mean_absolute_difference_in_changes_between_members_as_percent_of_their_mean_size": 16.7}, "LC-ωPBE-D3(BJ) against ωB97M-V": {"on_each_member's_sign": {"agree": 0, "disagree": 0, "too_close_to_tell": 2}, "on_each_pair's_order": {"agree": 1, "disagree": 0}, "mean_difference": -0.205, "mean_absolute_difference_as_percent_of_the_mean_size": 170.8, "mean_absolute_difference_in_changes_between_members_as_percent_of_their_mean_size": 4.2}}}]}